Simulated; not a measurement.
{"formula": "Cu5ZnAl4", "space_group": "P4/mmm", "property": "optical response and colour of a metal", "method": {"name": "r²SCAN", "program": "dft", "known_error": "In our tests on 21 metals, its reflectance near 633 nm missed the measured one by 4 percentage points in the median, but by 19 to 28 in copper, TiN and AuAl₂, and in an earlier test by 38 in VN."}, "notes": ["The spectrum is that of independent particles, without local fields or spin–orbit coupling. The free electrons' damping isn't calculated, but taken as 0.1 eV. The transitions between bands are smeared by 0.1 eV, and their lifetimes, which would smooth peaks and dips, are left out.", "A reflectance is a flat surface's at normal incidence, and the colour is that of its mirror reflection in daylight. They and ε are means over polarisations. The film is free-standing and has that mean ε, and the sunlight is AM1.5G. The sphere is far smaller than the wavelength, and a value for a range is a mean over photon energy.", "r²SCAN puts the filled d bands of Cu too high, so any transitions from them begin too low, in a true metal by some tenths of an eV.", "The lowest plasmon is taken as the first energy at which ε₁ rises through zero with an ε₂ under 2, or under 5 if that zero is sharp. The strongest peak of energy loss can lie far higher. Over 8 eV ε₁ often grazes zero, so the plasmon can be many eV wide, and another zero could have counted. Its energy hasn't been tested against measurement."], "values": {"unscreened_plasma_energy_of_free_electrons_eV": 6.56, "least_unscreened_plasma_energy_over_polarisations_eV": 6.26, "polarisation_of_plasmon_and_onset": "none, as they are those of the mean ε", "lowest_plasmon_eV": 15.89, "interband_onset_eV": null, "reflectance_percent": {"450 nm": 73, "550 nm": 74, "633 nm": 71, "650 nm": 71}, "permittivity_at_633_nm": {"ε1": -16, "ε2": 40}, "interband_ε2": {"0.5 eV": 50, "0.75 eV": 30, "1 eV": 34, "1.25 eV": 43, "1.5 eV": 46, "2 eV": 38, "3 eV": 14, "5 eV": 5.2}, "plasmonic_quality_−ε1/ε2_at_633_nm": 0.41, "colour_CIELAB": {"L*": 89, "a*": -1, "b*": 0, "C*": 1}, "sunlight_absorbed_by_an_opaque_piece_percent": 28, "daylight_through_a_10_nm_film_percent": 11, "width_of_hyperbolic_range_eV": 0.0, "absorption_of_a_small_sphere_in_water_um2_per_um3": {"400 to 700 nm": 8.5, "700 to 1350 nm": 3.2}, "mean_interband_ε2_from_800_to_2500_nm": 38}, "structure": {"cell": {"a": 2.959, "c": 14.602}, "sites": [["Cu", "1a", 0, 0, 0], ["Cu", "2g", 0, 0, 0.2013], ["Cu", "2g", 0, 0, 0.4008], ["Zn", "1d", 0.5, 0.5, 0.5], ["Al", "2h", 0.5, 0.5, 0.1009], ["Al", "2h", 0.5, 0.5, 0.3032]], "relaxed_in": "r²SCAN", "starting_structure": "a calculated one from the Alexandria database"}, "ground_state": {"method": "r²SCAN", "program": "dft", "energy_above_hull_meV_per_atom": 42, "magnetic_order": "none"}, "notes_on_the_results": {"notes": ["The free electrons' plasma energy is 6.56 eV (6.7 across c and 6.3 along c). With the transitions between bands, the lowest plasmon lies at 15.89 eV, where the mean ε₁ rises through zero and ε₂, with the free electrons' part, is 0.60.", "Up to 8 eV, the mean ε₂ of the transitions between bands has a local peak of 46 at 1.5 eV. It is already over 1 at 0.3 eV, the lowest energy that is looked at, so no onset is given. A clear window, in which it stays under 1 just above the plasmon, is looked for only where the plasmon lies under 5 eV.", "The absorption of a small sphere of it in water has no strong, clear peak between 0.5 and 5 eV, but rises to 102 μm² per μm³ by 5 eV. The sphere's plasmon needs ε₁ near −3.5 and a small ε₂.", "From 1.10 eV to 1.39 eV, ε₁ is negative for one polarisation and positive for another. But to count as hyperbolic it has to be larger in size than ε₂ in both, and no such range is 0.05 eV wide. Within that stretch it comes nearest at 1.20 eV, where ε is −6.0 + 43i across c and 6.0 + 42i along c."]}, "run_times": {"this_property": ["r²SCAN single point with independent-particle optics (10 atoms, 484 k-points, 242-point k-mesh for the optics, 102 bands, k·p interpolation between the k-points): 92 s on 4 vCPUs (AMD EPYC)."]}}